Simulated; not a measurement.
{"formula": "Ce2(CN2)NCl", "space_group": "Cmmm", "property": "a calculation that gave no result", "of": {"calculation": "small strains"}, "method": {"name": "small strains, for the crystal as relaxed in r²SCAN", "program": "The DFT code for the ground state"}, "notes": ["The remaining notes are on the crystal's structure and ground state.", "r²SCAN leaves the 4f electron of trivalent Ce at the Fermi level, which can make an insulator a metal. A partly filled 4f shell has several states in r²SCAN, and a calculation can end in one that is up to 0.1 eV per atom above the lowest.", "Beside the open 4f shell of trivalent Ce, Eu or Yb, the gap in r²SCAN usually opens at the 4f levels, and was 4 to 8 times too narrow in our tests on five oxides.", "r²SCAN can choose the wrong magnetic order, or give one to a crystal that really has none."], "caution": "The crystal's structure or ground state is in some doubt; see the notes after the results.", "structure": {"cell": {"a": 9.445, "b": 13.356, "c": 3.887}, "sites": [["Ce", "4g", 0.2101, 0, 0], ["Ce", "4j", 0, 0.3649, 0.5], ["C", "4e", 0.25, 0.25, 0], ["N", "4h", 0.3438, 0, 0.5], ["N", "8p", 0.173, 0.3238, 0], ["Cl", "4j", 0, 0.1232, 0.5]], "relaxed_in": "r²SCAN", "starting_structure": "a measured one from the Crystallography Open Database"}, "ground_state": {"method": "r²SCAN", "program": "dft", "energy_above_hull_meV_per_atom": 0, "magnetic_order": "ferromagnetic", "kind_of_order_is_decided_in_this_method": false}, "notes_on_the_results": {"notes": ["A strained cell's electrons did not reach self-consistency.", "The remaining notes are on the crystal's structure and ground state.", "The magnetic order is undecided, since an order that lay near or below parallel spins in rougher runs has no final run on this structure.", "A distortion to a lower symmetry shifts atoms by up to 0.02 Å, which is averaged out in the structure that is given."]}, "run_times": {"this_calculation": ["r²SCAN relaxation in a fixed cell for the elastic constants, with its SCF unconverged, 13 runs (28 atoms, 6×6×6 k-mesh, spin-polarised): 14 to 49 min each on 16 vCPUs (AMD EPYC), summing to 5.8 h.", "r²SCAN relaxation in a fixed cell for the elastic constants, 3 runs (28 atoms, 6×6×6 k-mesh, spin-polarised): from 19 min (9 steps) to 25 min (8 steps) on 16 vCPUs (AMD EPYC), summing to 69 min.", "Together these used 112 vCPU-hours."]}}